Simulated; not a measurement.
{"formula": "YbAuCd", "space_group": "Pnma", "property": "plasma frequency and Fermi velocity", "method": {"name": "r²SCAN", "program": "The DFT code and BoltzTraP2 26.3.1", "known_error": "In our tests on 28 metals, its plasma frequencies missed the measured ones by 13% in the median and were mostly too high, most of all in the magnets Fe and FeSn, at 1.7 and 2.6 times the measured."}, "notes": ["BoltzTraP2 interpolated the bands from 889 irreducible k-points. The sums over the Fermi surface are at 300 K, without spin–orbit coupling. The plasma frequency is Drude's, unscreened. All electrons are taken to have one mean free path λ, which isn't calculated. Correlations that make electrons heavier are left out.", "The remaining notes are on the crystal's structure and ground state.", "r²SCAN binds trivalent Yb too weakly, by about 0.6 eV for each Yb atom beyond its usual error, and divalent YbCl₂ by 0.4, in our tests against measurement. It also puts Yb's filled 4f levels too high, which narrows the gap of a compound of divalent Yb or closes it."], "caution": "The crystal's structure or ground state is in some doubt; see the notes after the results.", "structure": {"cell": {"a": 7.258, "b": 4.298, "c": 8.79}, "sites": [["Yb", "4c", 0.0482, 0.25, 0.1806], ["Au", "4c", 0.2415, 0.25, 0.8688], ["Cd", "4c", 0.1387, 0.25, 0.558]], "relaxed_in": "r²SCAN", "starting_structure": "a measured one from the Crystallography Open Database"}, "values": {"plasma_frequency_eV": 3.49, "rms_fermi_velocity_1e5_m_per_s": 3.93, "resistivity_times_mean_free_path_1e-16_ohm_m2": 17.2, "lowest_plasma_frequency_eV": 3.26, "highest_plasma_frequency_eV": 3.85, "resistivity_times_mean_free_path_along_best_axis_1e-16_ohm_m2": 13.5, "resistivity_times_mean_free_path_along_worst_axis_1e-16_ohm_m2": 19.9}, "ground_state": {"method": "r²SCAN", "program": "dft", "energy_above_hull_meV_per_atom": 0, "magnetic_order": "none"}, "notes_on_the_results": {"notes": ["The plasma frequency is 3.85 eV along b, 3.32 along a and 3.26 along c, with a root mean square of 3.49. On their own k-mesh, these sums have 0.69 states per eV and atom at the Fermi level.", "The resistivity times λ is 13.5 × 10⁻¹⁶ Ω m² along b, 19.8 along a and 19.9 along c, with a harmonic mean of 17.2.", "The remaining notes are on the crystal's structure and ground state.", "Spin–orbit coupling takes the ground state's density of states at the Fermi level from 0.72 to 1.64 per eV per atom. So large a change may come from a sharp peak, and is then unreliable."]}, "run_times": {"this_property": ["r²SCAN single point with band energies, 8 runs (12 atoms, 168 k-points): from 15 s (bands at 60 k-points) to 50 s (bands at 444 k-points) on 16 vCPUs (AMD EPYC), summing to 3.9 min.", "BoltzTraP2, band interpolation and Boltzmann transport, 4 runs (12 atoms, 35 bands): from 14 s (60 irreducible k-points) to 27 s (353 irreducible k-points) on 4 vCPUs (AMD EPYC), summing to 88 s.", "Together these used 69 vCPU-minutes."]}}